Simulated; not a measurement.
{"formula": "NbSb3O8", "space_group": "Pc", "property": "Bader charges", "method": {"name": "r²SCAN, with Bader's analysis of the density", "program": "our DFT code", "known_error": "In our tests on over 100 crystals, our DFT code's and VASP's mean charges of an element differed by 0.01 e in the median, and by about 0.3 e at most, in perchlorates, where our DFT code's match a calculation with all the electrons."}, "notes": ["Sites are numbered by element in the order of the structure's list, and are given only where an element's atoms differ by 0.05 e or more.", "A Bader charge is not an oxidation state: in a salt it's usually smaller, and in an alloy it also counts how the atoms share the space.", "Our own script averages the atoms' charges, and gives any maximum of the density on a bond between two like atoms of a non-metal or metalloid to those atoms.", "The values leave out spin–orbit coupling.", "The remaining notes are on the crystal's structure and ground state.", "The gap in r²SCAN is typically 20 to 30% too narrow, by our tests."], "caution": "The crystal's structure or ground state is in some doubt; see the notes after the results.", "structure": {"cell": {"a": 4.893, "b": 5.511, "c": 12.837, "beta": 112.31}, "sites": [["Nb", "2a", 0, 0.1232, 0], ["Sb", "2a", 0.2885, 0.2167, 0.7496], ["Sb", "2a", 0.5149, 0.3792, 0.5067], ["Sb", "2a", 0.7061, 0.2745, 0.2558], ["O", "2a", 0.1741, 0.3951, 0.9601], ["O", "2a", 0.2442, 0.1072, 0.4571], ["O", "2a", 0.3276, 0.0998, 0.1641], ["O", "2a", 0.4995, 0.3991, 0.6649], ["O", "2a", 0.5128, 0.4291, 0.3523], ["O", "2a", 0.6865, 0.0697, 0.8525], ["O", "2a", 0.7651, 0.3306, 0.0603], ["O", "2a", 0.8597, 0.1683, 0.5649]], "relaxed_in": "r²SCAN", "starting_structure": "a calculated one from the Materials Project"}, "values": {"mean_charges_e": {"Nb": 2.92, "Sb": 2.4, "O": -1.27}, "charges_of_unlike_sites_e": {"Sb1": 2.04, "Sb2": 3.13, "Sb3": 2.04, "O1": -1.21, "O2": -1.24, "O3": -1.29, "O4": -1.3, "O5": -1.3, "O6": -1.26, "O7": -1.25, "O8": -1.28}, "mean_basin_volumes_Å3": {"Nb": 9.0, "Sb": 15.1, "O": 13.2}}, "ground_state": {"method": "r²SCAN", "program": "our DFT code", "energy_above_hull_meV_per_atom": 3, "magnetic_order": "none"}, "notes_on_the_results": {"notes": ["The remaining notes are on the crystal's structure and ground state.", "Learned potentials relaxed some other structures of this formula and put them higher, and DFT didn't calculate them, so one may still be lower."]}, "run_times": {"this_property": ["Our DFT code, r²SCAN single point with Bader charges (24 atoms, 120 k-points): 21 s on 16 vCPUs (AMD EPYC)."]}}